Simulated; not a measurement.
{"material": "amorphous SiO₂/largely crystalline HfO₂ with an oxide layer of Ho, at 3.6×10¹⁴ cations/cm²", "family": "thinner and thicker dipole layers between amorphous silica and largely crystalline hafnia", "design": {"dopant": "Ho", "codopant": null, "share": 50, "cations": 4}, "added_cations_1e14_per_cm2": {"Ho": 3.63}, "method": "Learned potentials made this structure. NEP89 quenched the two films, and PET-MAD relaxed them, and then, with every mass set to 25 u, melted the middle of the stack at 5000 K, held it at 3200 K for 4.5 ps, cooled it to 1400 K in 9 ps and then to 100 K, and relaxed it. r²SCAN in our DFT code at 500 eV (PAW, Γ point, dipole correction) then relaxed it for up to 12 steps, towards 0.12 eV/Å. Atoms tagged 0 stayed where the potentials put them, and those tagged 2 moved as one body. The undoped stacks' and crystalline oxides' values were calculated beforehand in our DFT code, with the same PAW files. A threshold shift is the vacuum step of a blank, which is the same stack with a layer of HfO₂, less this stack's. The learned potential is poor for open 4f shells, so it melted Y in place of Ho, and only the DFT relaxation tells the two apart. There Ho is trivalent, with its 4f electrons held in the core, so their levels are left out of the gap. The blank's layer has as many cations as this one. What HSE06 adds to the blank is taken from a blank with eight. No cell was tested for whether bonds still join the silica to the hafnia.", "check_against_measurements": "At this dose the method failed its check. With La, Al and Y, mean shifts from the blank were 0.165 V off, where predicting no shift gives 0.166, though the three came out in the measured order. From the stack with no layer, which wasn't the check's zero, they were 0.05 V off. The measured values were interpolated or scaled from other doses, and the other elements and quantities are unchecked at this one. No measured shift was compared for Ho.", "limits": "There is no silicon channel, gate metal or fixed charge, and the layer was put at the interface by hand. The potentials have no explicit long-range electrostatics. PET-MAD's energies favour large dipoles more than r²SCAN's do, so it probably exaggerates differences between layers. The slab's free faces can set its gap. The melt's height is fixed by an assumed volume for each oxide, which the added thickness mostly repeats.", "note": "This is one small glass. Its step scatters from glass to glass by 0.6 to 1.2 V, depending on the layer, so only the mean of many is a prediction. A state's shares are as our DFT code divides it among the atoms, and another division would give other shares.", "caution": "Some of these results are doubtful; see the notes after them.", "zero_of_the_shifts": "The blank only adds HfO₂ to HfO₂, which should shift nothing, yet its vacuum step lies 0.21 ± 0.05 V from that of the stack with no layer, for an unknown cause. So the zero of these shifts is unsure by about that much, and those from the blank were mostly more negative than the measured ones. This layer's mean shift is negative from the blank and positive from the stack with no layer, so the calculation doesn't show which way it moves a threshold.", "threshold_shift_of_all_cells_V": {"mean": -0.063, "standard_error": 0.062, "cells": 128, "mean_from_the_stack_with_no_layer": 0.15}, "r2SCAN": {"vacuum_step_hafnia_less_silica_eV": -0.169, "slab_gap_eV": 4.107, "highest_filled_state_shares": {"O": 0.95, "Si": 0.0, "Hf": 0.05, "Ho": 0.0}, "lowest_empty_state_shares": {"O": 0.68, "Si": 0.19, "Hf": 0.07, "Ho": 0.05}, "threshold_shift_V": -1.499, "largest_force_left_eV_per_angstrom": 0.079, "dopants": {"Ho": {"effective_coordination_number": 4.71, "oxygen_bond_angstrom": 2.229, "share_of_its_oxygens_on_Si": 0.44, "share_of_its_oxygens_on_Hf": 0.62}}, "Si_O_Si_bridges": 44, "oxygens_on_one_Si": 8, "O_O_bonds": 0}, "structure_from_the_learned_potentials": {"cell_angstrom": [10.5, 10.5, 28.0], "elements": "O O O Si O O Si O O Si Si Si O O Si Si O Si O Si O Si Si Si O O Si O Si O O O Si Si O O Si O O Si O O Si O O O O O O O O O O Si O Si Si O O Si O O O O O O O O Si O O O O O O O Hf Hf Hf Hf Hf Hf O Hf O Hf O O O O Hf O Hf O O O Hf O O Hf O O O O O O Hf Hf O O O O Hf Hf O O O O O O O O O O Hf O O O O O Hf Hf Hf Hf O Hf O Hf O O O O O Hf Ho Ho Ho O O Ho O O O O", "tags": "1001000010000011101111011111001000101000010000101111001100011000011101012112222121111112122211222211221111112121212121112122212122112222121212211111111111", "positions_angstrom": [[1.632, 10.005, 13.225], [1.394, 6.51, 7.628], [8.62, 4.161, 5.37], [0.568, 6.401, 11.133], [8.257, 10.079, 8.91], [5.277, 7.773, 5.842], [3.845, 8.242, 6.41], [9.301, 0.424, 6.809], [5.118, 8.218, 10.377], [4.896, 7.31, 9.121], [1.675, 0.043, 8.996], [8.517, 4.153, 8.498], [9.757, 8.275, 7.542], [2.667, 0.768, 7.959], [7.891, 10.315, 10.476], [7.044, 2.394, 11.462], [5.035, 9.858, 16.917], [6.628, 7.547, 6.696], [4.295, 5.928, 9.773], [2.699, 0.002, 12.101], [3.821, 2.173, 9.934], [8.942, 7.927, 12.362], [4.367, 3.67, 6.413], [5.453, 9.146, 11.643], [8.27, 1.258, 11.217], [8.835, 8.37, 13.9], [8.542, 5.114, 11.341], [0.017, 7.5, 12.179], [2.022, 5.938, 6.245], [6.277, 7.185, 8.263], [8.692, 9.227, 11.408], [3.202, 4.806, 6.279], [3.911, 0.792, 6.948], [8.727, 9.536, 7.46], [6.396, 2.606, 9.957], [3.847, 7.892, 8.014], [1.204, 9.535, 14.762], [3.892, 2.138, 5.99], [4.679, 3.568, 8.002], [0.535, 7.675, 8.348], [0.061, 2.708, 6.539], [6.184, 2.005, 12.73], [7.195, 4.681, 6.041], [7.486, 8.92, 6.628], [1.434, 8.998, 8.592], [0.747, 5.16, 5.528], [3.443, 7.264, 18.263], [3.81, 9.864, 6.168], [0.061, 6.971, 9.72], [6.313, 10.285, 10.808], [6.321, 8.597, 12.855], [1.481, 3.042, 11.451], [7.202, 4.192, 7.579], [10.064, 4.243, 6.19], [8.073, 6.539, 11.996], [3.705, 5.644, 11.281], [5.148, 2.332, 8.931], [7.341, 6.294, 5.98], [0.371, 0.977, 8.795], [3.044, 2.712, 11.26], [2.062, 0.023, 10.592], [2.702, 7.331, 5.656], [9.688, 4.899, 7.641], [8.979, 2.593, 8.615], [5.714, 4.137, 5.563], [10.18, 5.038, 11.525], [2.088, 5.985, 11.237], [8.211, 5.034, 9.79], [9.943, 1.676, 7.663], [3.895, 4.052, 11.672], [5.21, 1.019, 7.944], [3.29, 1.519, 12.41], [10.132, 0.948, 22.63], [4.356, 6.472, 12.438], [8.897, 1.74, 17.516], [1.383, 3.341, 20.614], [3.136, 4.758, 21.095], [1.383, 2.096, 22.202], [8.389, 7.34, 22.205], [3.316, 5.739, 17.125], [6.635, 4.759, 21.094], [8.292, 3.356, 18.5], [6.544, 2.019, 18.443], [8.315, 8.509, 18.427], [6.576, 7.317, 18.167], [1.501, 3.392, 18.402], [5.948, 4.393, 14.333], [8.394, 8.59, 20.622], [7.936, 4.234, 16.734], [1.385, 5.869, 20.814], [10.136, 10.004, 21.108], [1.386, 8.59, 20.621], [0.679, 3.632, 13.298], [9.985, 5.082, 14.351], [10.139, 8.637, 22.584], [3.134, 8.639, 22.578], [8.384, 2.093, 22.2], [3.133, 3.391, 22.57], [10.337, 10.413, 15.138], [9.603, 6.899, 15.286], [10.134, 3.389, 22.575], [4.884, 0.62, 20.811], [9.968, 9.747, 18.845], [2.269, 10.044, 15.854], [7.592, 6.333, 15.23], [3.354, 9.95, 18.912], [4.864, 8.591, 18.512], [6.533, 5.747, 16.923], [4.886, 5.873, 20.806], [9.697, 2.352, 13.721], [6.632, 3.39, 22.566], [1.668, 4.664, 16.894], [3.132, 10.007, 21.104], [6.643, 0.627, 16.989], [3.139, 6.196, 22.623], [6.636, 4.602, 18.946], [8.386, 0.617, 20.815], [10.133, 4.117, 18.913], [4.009, 9.6, 12.203], [2.35, 3.44, 14.201], [3.134, 0.95, 22.626], [1.199, 1.553, 17.438], [1.382, 0.618, 20.817], [4.882, 3.346, 20.611], [6.634, 10.008, 21.103], [6.685, 9.795, 18.96], [6.636, 6.196, 22.622], [4.683, 1.818, 16.384], [8.39, 3.341, 20.613], [8.387, 5.87, 20.811], [10.133, 0.326, 17.191], [4.904, 3.174, 18.528], [4.883, 2.096, 22.196], [4.887, 7.343, 22.201], [10.135, 6.194, 22.627], [10.136, 4.756, 21.099], [4.894, 4.465, 17.016], [1.386, 7.341, 22.206], [4.858, 6.652, 15.94], [6.637, 8.638, 22.575], [3.187, 4.612, 18.954], [4.885, 8.595, 20.619], [6.632, 0.95, 22.624], [3.249, 0.58, 17.261], [4.535, 2.805, 14.244], [8.591, 0.401, 13.851], [8.004, 3.719, 14.623], [3.237, 2.125, 18.628], [0.828, 7.983, 15.001], [5.779, 6.703, 13.955], [7.833, 3.811, 11.987], [9.264, 7.196, 17.208], [8.201, 9.767, 16.809], [7.332, 1.421, 15.222]]}, "structure_after_r2SCAN": {"cell_angstrom": [10.5, 10.5, 28.0], "elements": "O O O Si O O Si O O Si Si Si O O Si Si O Si O Si O Si Si Si O O Si O Si O O O Si Si O O Si O O Si O O Si O O O O O O O O O O Si O Si Si O O Si O O O O O O O O Si O O O O O O O Hf Hf Hf Hf Hf Hf O Hf O Hf O O O O Hf O Hf O O O Hf O O Hf O O O O O O Hf Hf O O O O Hf Hf O O O O O O O O O O Hf O O O O O Hf Hf Hf Hf O Hf O Hf O O O O O Hf Ho Ho Ho O O Ho O O O O", "tags": "1001000010000011101111011111001000101000010000101111001100011000011101012112222121111112122211222211221111112121212121112122212122112222121212211111111111", "positions_angstrom": [[1.756, 9.96, 13.098], [1.394, 6.51, 7.628], [8.62, 4.161, 5.37], [0.609, 6.4, 11.112], [8.257, 10.079, 8.91], [5.277, 7.773, 5.842], [3.845, 8.242, 6.41], [9.301, 0.424, 6.809], [5.076, 8.285, 10.33], [4.896, 7.31, 9.121], [1.675, 0.043, 8.996], [8.517, 4.153, 8.498], [9.757, 8.275, 7.542], [2.667, 0.768, 7.959], [7.954, 10.345, 10.469], [7.071, 2.423, 11.396], [5.324, 10.131, 16.647], [6.628, 7.547, 6.696], [4.338, 5.932, 9.78], [2.822, 0.037, 12.039], [3.864, 2.169, 9.936], [9.009, 7.982, 12.321], [4.367, 3.67, 6.413], [5.543, 9.186, 11.571], [8.304, 1.282, 11.224], [9.02, 8.51, 13.835], [8.597, 5.133, 11.303], [0.074, 7.487, 12.169], [2.022, 5.938, 6.245], [6.277, 7.185, 8.263], [8.822, 9.264, 11.331], [3.202, 4.806, 6.279], [3.911, 0.792, 6.948], [8.727, 9.536, 7.46], [6.452, 2.628, 9.878], [3.847, 7.892, 8.014], [1.45, 9.591, 14.667], [3.892, 2.138, 5.99], [4.679, 3.568, 8.002], [0.535, 7.675, 8.348], [0.061, 2.708, 6.539], [6.094, 2.075, 12.568], [7.195, 4.681, 6.041], [7.486, 8.92, 6.628], [1.434, 8.998, 8.592], [0.747, 5.16, 5.528], [3.724, 7.564, 18.027], [3.81, 9.864, 6.168], [0.072, 6.977, 9.715], [6.371, 10.318, 10.724], [6.507, 8.59, 12.679], [1.551, 3.117, 11.338], [7.202, 4.192, 7.579], [10.064, 4.243, 6.19], [8.151, 6.564, 11.974], [3.745, 5.672, 11.291], [5.148, 2.332, 8.931], [7.341, 6.294, 5.98], [0.371, 0.977, 8.795], [3.102, 2.754, 11.241], [2.152, 0.023, 10.55], [2.702, 7.331, 5.656], [9.688, 4.899, 7.641], [8.979, 2.593, 8.615], [5.714, 4.137, 5.563], [10.226, 5.032, 11.453], [2.128, 5.988, 11.221], [8.211, 5.074, 9.762], [9.943, 1.676, 7.663], [3.975, 4.082, 11.651], [5.21, 1.019, 7.944], [3.309, 1.566, 12.379], [10.469, 1.26, 22.338], [4.369, 6.531, 12.436], [9.179, 1.992, 17.235], [1.72, 3.654, 20.322], [3.472, 5.071, 20.803], [1.719, 2.408, 21.91], [8.725, 7.653, 21.913], [3.622, 6.046, 16.883], [6.971, 5.072, 20.802], [8.614, 3.61, 18.236], [6.847, 2.313, 18.182], [8.614, 8.785, 18.174], [6.863, 7.624, 17.978], [1.816, 3.696, 18.116], [6.165, 4.511, 14.097], [8.731, 8.902, 20.33], [8.236, 4.48, 16.495], [1.721, 6.181, 20.522], [10.472, 10.317, 20.816], [1.723, 8.903, 20.329], [0.831, 3.705, 13.215], [10.175, 5.141, 14.229], [10.475, 8.949, 22.292], [3.471, 8.951, 22.286], [8.721, 2.406, 21.908], [3.469, 3.704, 22.278], [10.623, 10.526, 14.99], [9.834, 6.963, 15.151], [10.47, 3.702, 22.283], [5.22, 0.933, 20.519], [10.294, 10.009, 18.568], [2.541, 10.176, 15.691], [7.832, 6.491, 14.998], [3.67, 10.245, 18.643], [5.16, 8.862, 18.237], [6.865, 6.035, 16.758], [5.222, 6.185, 20.514], [9.896, 2.399, 13.623], [6.968, 3.702, 22.274], [1.967, 4.99, 16.62], [3.469, 10.319, 20.812], [6.937, 0.865, 16.788], [3.476, 6.508, 22.331], [6.97, 4.893, 18.67], [8.723, 0.929, 20.523], [10.454, 4.389, 18.612], [4.166, 9.699, 12.206], [2.513, 3.522, 14.078], [3.47, 1.263, 22.334], [1.505, 1.854, 17.142], [1.718, 0.931, 20.525], [5.218, 3.659, 20.319], [6.97, 10.32, 20.811], [7.01, 10.113, 18.659], [6.972, 6.509, 22.33], [4.959, 2.101, 16.178], [8.726, 3.654, 20.321], [8.723, 6.182, 20.519], [10.456, 0.607, 16.958], [5.197, 3.448, 18.249], [5.219, 2.409, 21.904], [5.224, 7.655, 21.909], [10.471, 6.507, 22.335], [10.472, 5.068, 20.807], [5.215, 4.765, 16.763], [1.722, 7.654, 21.914], [5.189, 6.956, 15.749], [6.973, 8.951, 22.283], [3.507, 4.903, 18.662], [5.222, 8.907, 20.327], [6.968, 1.262, 22.332], [3.521, 0.856, 17.019], [4.699, 2.976, 14.079], [8.871, 0.454, 13.792], [8.191, 3.79, 14.482], [3.527, 2.407, 18.379], [1.06, 8.054, 14.942], [5.989, 6.728, 13.777], [7.912, 3.807, 11.927], [9.431, 7.313, 17.043], [8.513, 10.012, 16.526], [7.566, 1.621, 14.976]]}, "notes_on_the_results": {"known_limit": "Where our DFT code holds a lanthanide's 4f shell in the core, it uses pslibrary's PAW files with an added f projector. That projector was set by agreement with VASP, so a repeat in VASP isn't wholly independent. "}, "run_times": ["melt and quench of 2 cells with the learned potential PET-MAD, 64 runs (154 atoms): 1,901 to 5,498 s each on 4 vCPUs (AMD EPYC, Intel Xeon).", "r²SCAN relaxation in our DFT code, 128 runs (154 atoms): 103 to 530 s each on 16 vCPUs (AMD EPYC, Intel Xeon).", "HSE06 single point in our DFT code, 4 runs (154 atoms): 610 to 1,066 s each on 16 vCPUs (AMD EPYC, Intel Xeon)."]}